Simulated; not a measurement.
{"formula": "K2PaU3O12", "space_group": "R-3m", "property": "band gap", "method": {"name": "HSE06, without phonons or spin–orbit coupling", "program": "dft", "known_error": "In our tests HSE06 and r²SCAN disagreed on which magnets are half-metals, as on Co₂MnSi and Co₂FeSi, and we have no test of one spin's gap against measurement."}, "notes": ["HSE06 exaggerates a metal's splitting of the spins, and can make a half-metal of one that really has no such gap, or no moments.", "The calculation keeps the crystal's symmetry, so it could miss a gap that needs orbitals or charges to order, or atoms to pair.", "The remaining notes are on the crystal's structure and ground state.", "Few compounds of Pa have been made, so a missing competing phase is likelier than usual.", "r²SCAN can give a metal moments that are too large, or that the real one lacks, and can choose the wrong order."], "caution": "Some of these results are doubtful; see the notes after them.", "values": {"band_gap_eV": 0.0, "gap_of_one_spin_eV": 3.54, "sizes_of_the_largest_moments_within_atomic_spheres_μB": {"U": 0.45}}, "structure": {"cell": {"a": 7.955, "c": 19.5}, "sites": [["K", "6c", 0, 0, 0.3203], ["Pa", "3a", 0, 0, 0], ["U", "9d", 0.5, 0, 0.5], ["O", "18h", 0.1216, 0.8784, 0.1898], ["O", "18h", 0.1303, 0.8697, 0.9369]], "relaxed_in": "r²SCAN", "starting_structure": "a calculated one from the Alexandria database"}, "ground_state": {"method": "r²SCAN", "program": "dft", "energy_above_hull_meV_per_atom": 83, "band_gap_eV": 0.0, "band_gap_with_spin_orbit_eV": 0.0, "magnetic_order": "ferromagnetic", "kind_of_order_is_decided_in_this_method": false}, "notes_on_the_results": {"notes": ["The bands touch, cross or nearly do, so any gap is under 0.05 eV.", "The band edges aren't followed once the gap has closed, so how far the bands overlap or have crossed is unknown.", "It is a half-metal in HSE06: the minority spin has a gap of 3.54 eV, with the Fermi level about 2.5 eV above the gap's lower edge.", "HSE06's state is the lower of two that were found with the d or f orbitals filled differently, by 2 meV per atom.", "In r²SCAN it is a half-metal too.", "The remaining notes are on the crystal's structure and ground state.", "The magnetic order is undecided, since the lowest states are too close to rank with confidence.", "The ground state's Fermi level lies less than 0.1 eV above a gap of about 1.9 eV, with 1 electron between them for every 18 atoms, and less than 0.1 eV below a gap of about 0.7 eV, with 2 holes between them for every 18 atoms. r²SCAN puts the filled 5f levels of protactinium and uranium too high and the empty ones too low, which can close a gap, and then makes its magnetic order unreliable. Such salts are usually insulators, so the real crystal may well have a gap.", "Spin–orbit coupling takes the ground state's density of states at the Fermi level from 0.61 to 0.47 per eV per atom."]}, "run_times": {"this_property": ["HSE06 single point with band energies (18 atoms, 50 k-points, bands at 3 k-points, spin-polarised): 7.5 min on 16 vCPUs (Intel Xeon).", "HSE06 single point with band energies (18 atoms, 50 k-points, bands at 3 k-points, spin-polarised): 25 min on 32 vCPUs (Intel Xeon).", "PBEsol+U single point, 2 runs (18 atoms, 2×2×2 k-mesh, spin-polarised): 49 to 53 s each on 4 vCPUs (Intel Xeon).", "PBEsol+U search for the lowest filling of the orbitals (18 atoms, 2×2×2 k-mesh, spin-polarised, light settings): 12 min on 4 vCPUs (Intel Xeon).", "Together these used 16 vCPU-hours."]}}